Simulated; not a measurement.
{"formula": "Y4AuTeSe2", "space_group": "P2/m", "property": "Mössbauer parameters", "of": {"nucleus": "197Au"}, "method": {"name": "r²SCAN+rVV10", "program": "dft", "known_error": "Those of linear gold(I) were 11 to 38% too small, and those of square-planar gold(III) up to 1.9 mm/s off, most of all where the measured one is near zero."}, "notes": ["Spin–orbit coupling is left out, which can move the gradients at and beside Au and Te. In our tests it moved some heavy elements' by next to nothing, and Bi's in Bi₂Se₃ by over half.", "Where the asymmetry is near 1, the signs and Vzz's axis say little.", "The line was fitted to shifts from −1.47 to +2.45 mm/s, so one outside that range may be further off."], "structure": {"cell": {"a": 7.254, "b": 4.058, "c": 7.333, "beta": 108.29}, "sites": [["Y", "2m", 0.2329, 0, 0.7387], ["Y", "2n", 0.2358, 0.5, 0.2481], ["Au", "1a", 0, 0, 0], ["Te", "1e", 0.5, 0.5, 0], ["Se", "1f", 0, 0.5, 0.5], ["Se", "1g", 0.5, 0, 0.5]], "relaxed_in": "r²SCAN+rVV10", "starting_structure": "a calculated one from the Alexandria database"}, "values": {"sites": {"Au": {"isomer_shift_mm_per_s": null, "quadrupole_splitting_mm_per_s": 3.02, "Vzz_1e21_V_per_m2": 24.7, "asymmetry": 1.0}}}, "ground_state": {"method": "r²SCAN+rVV10", "program": "dft", "energy_above_hull_meV_per_atom": 50, "magnetic_order": "none"}, "notes_on_the_results": {"notes": ["The parameters are for atoms at rest. Velocities are for the γ ray of 77.3 keV. The splitting has the sign of eQVzz, for the ground level's tabulated quadrupole moment Q of +547 mb (Stone, IAEA, INDC(NDS)-0833, 2021).", "At Au the isomer shift comes out as +7.91 mm/s.", "At Au the asymmetry is so near 1 that the quadrupole splitting and Vzz have no sign.", "By Löwdin's projections in the DFT code, Au's d orbitals hold 9.54 electrons, and dxy + dx²−y² − (dxz + dyz)/2 − dz² is +0.02, with z along the axis of Vzz. These counts move charge from anions to cations, so they compare only between sites with like neighbours, and to about 0.03 electron. A positive imbalance makes Vzz more positive, but uneven p orbitals, which aren't counted, often outweigh it.", "The isomer shift is against a source in Pt, from the density at the nucleus by a straight line that is fitted to the measured shifts of 12 sites. It misses those by nearly a fifth of their range, so the shift isn't given as a value."]}, "run_times": {"this_property": ["r²SCAN+rVV10 single point with electric field gradients (8 atoms, 1,936 k-points): 88 s on 16 vCPUs (Intel Xeon).", "r²SCAN+rVV10 single point with electric field gradients on a coarser k-mesh as a check (8 atoms, 936 k-points): 2.8 min on 4 vCPUs (Intel Xeon).", "r²SCAN+rVV10 single point (8 atoms, 420 k-points): 16 s on 16 vCPUs (AMD EPYC).", "Together these used 39 vCPU-minutes."]}}